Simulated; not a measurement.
{"formula": "K2Sn2O3", "space_group": "I2_13", "property": "surface energy and band edges", "of": {"face": "(2 1 1)", "terminations": ["K2Sn2O, with O at 0.79 Å beneath it as cut", "O, with K at 0.61 Å beneath it as cut"]}, "method": {"name": "r²SCAN on a slab", "program": "dft"}, "notes": ["The cut breaks 11.7 K–O (2.87 to 2.95 Å) and 3.5 Sn–O (2.06 Å) bonds per nm², for the two new faces together.", "The slab's two sides differ, so its energy and stress are their means, and any pair of numbers is in the order of the terminations.", "The slab is bare and stoichiometric. A learned potential (PET-OMat) chose its cut.", "The values leave out spin–orbit coupling.", "The remaining notes are on the crystal's structure and ground state.", "The gap in r²SCAN is typically 20 to 30% too narrow, by our tests."], "caution": "Some of these results are doubtful; see the notes after them.", "structure": {"cell": {"a": 8.362}, "sites": [["K", "8a", 0.0093, 0.0093, 0.0093], ["Sn", "8a", 0.2449, 0.2449, 0.2449], ["O", "12b", 0.2668, 0, 0.25]], "relaxed_in": "r²SCAN", "starting_structure": "a calculated one from the Materials Project", "slab": {"atoms": 70, "thickness_A": 17.1, "surface_cell": {"a": 7.24, "b": 11.83, "gamma": 90.0}}}, "values": {"mean_surface_energy_J_per_m2": null, "ionisation_energy_eV": null, "electron_affinity_eV": null}, "ground_state": {"method": "r²SCAN", "program": "dft", "energy_above_hull_meV_per_atom": 0, "magnetic_order": "none"}, "notes_on_the_results": {"notes": ["As cut, the slab has an electric field inside, from a polar cut or from charge that passes between its sides, and it wasn't relaxed. Another termination of this face needn't have one. Such a field tilts a slab's levels, and makes its energy depend on its thickness. So its figures are unreliable, and none is given as a value."], "on_the_method": {"known_error": "None applies, since it gives no value."}}, "run_times": {"this_property": ["The learned potential PET-OMat, first guess at the structure, which DFT may not use (14 atoms): 7 s on 4 vCPUs (AMD EPYC).", "The learned potential PET-OMat, screening and relaxations of candidate slabs, 3 runs (at most 128 atoms): from 79 s (1 face) to 9.6 min (9 faces) on 16 vCPUs (AMD EPYC), summing to 14 min.", "r²SCAN single point, 24 runs: from 8 s (28 atoms, 9 k-points, cell with vacuum) to 7.5 min (70 atoms, 40 k-points, cell with vacuum) on 16 vCPUs, summing to 44 min.", "r²SCAN single point, 9 runs: from 18 s (14 atoms, 54 k-points) to 1.8 min (14 atoms, 120 k-points) on 4 vCPUs (Intel Xeon), summing to 7.6 min.", "r²SCAN relaxation in a fixed cell, 10 runs (cell with vacuum): from 27 s (42 atoms, 4 k-points, 6 steps) to 4.2 min (84 atoms, 8 k-points, 6 steps) on 16 vCPUs (Intel Xeon), summing to 16 min.", "r²SCAN single point with band energies, 5 runs (cell with vacuum): from 60 s (42 atoms, 16 k-points, bands at 20 k-points) to 7.1 min (84 atoms, 12 k-points, bands at 17 k-points) on 16 vCPUs (Intel Xeon), summing to 18 min.", "r²SCAN single point with band energies, 2 runs (14 atoms, bands at 1 k-point): 14 s (3×3×3 k-mesh) and 17 s (32 k-points) on 4 vCPUs (Intel Xeon).", "HSE06 single point with band energies (14 atoms, 32 k-points, bands at 1 k-point): 31 s on 16 vCPUs (AMD EPYC).", "HSE06 single point, 5 runs (cell with vacuum): from 82 s (42 atoms, 4 k-points) to 8.7 min (56 atoms, 6 k-points) on 16 vCPUs (Intel Xeon), summing to 17 min.", "Together these used 30 vCPU-hours.", "These runs were for 6 cuts of its faces together."]}}